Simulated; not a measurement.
{"formula": "HfZr5Pd6", "space_group": "C2/m", "property": "electric field gradients and quadrupole couplings", "method": {"name": "r²SCAN", "program": "our DFT code", "known_error": "In our tests on 74 crystals, none a known magnet or with a U, 83 quadrupole couplings lay typically 10% from the measured ones, but small ones can be far off, and in four salts with nearly degenerate d orbitals Fe's Mössbauer splittings were mostly 1.6 to 3 times too large."}, "notes": ["The gradients are for atoms at rest. Vzz is the tensor's principal value of largest size. A coupling is the size of eQVzz/h, for the isotope's tabulated quadrupole moment Q (Stone, IAEA, INDC(NDS)-0833, 2021). A site's number counts its element's sites in the structure's order.", "Spin–orbit coupling is left out, which can move the gradients at and beside Hf. In our tests it moved some heavy elements' by next to nothing, and Bi's in Bi₂Se₃ by over half.", "The remaining notes are on the crystal's structure and ground state.", "r²SCAN can give a metal moments that are too large, or that the real one lacks, and can choose the wrong order."], "caution": "Some of these results are doubtful; see the notes after them.", "structure": {"cell": {"a": 14.017, "b": 7.107, "c": 4.673, "beta": 107.48}, "sites": [["Hf", "2a", 0, 0, 0], ["Zr", "2b", 0, 0.5, 0], ["Zr", "4i", 0.1879, 0, 0.6553], ["Zr", "4i", 0.3542, 0, 0.3433], ["Pd", "4h", 0, 0.2057, 0.5], ["Pd", "8j", 0.1651, 0.217, 0.1274]], "relaxed_in": "r²SCAN", "starting_structure": "a calculated one from the Alexandria database"}, "values": {"sites": {"Hf": {"Vzz_1e21_V_per_m2": -6.69, "asymmetry": 0.8, "Vzz_axis": "at 80° to its shortest bond (to Pd)", "isotope": "177Hf", "quadrupole_coupling_size_MHz": 545, "highest_NQR_line_MHz": 109}, "Zr1": {"Vzz_1e21_V_per_m2": -4.91, "asymmetry": 0.85, "isotope": "91Zr", "quadrupole_coupling_size_MHz": 20.9, "highest_NQR_line_MHz": 5.67}, "Zr2": {"Vzz_1e21_V_per_m2": -2.47, "asymmetry": 0.09, "isotope": "91Zr", "quadrupole_coupling_size_MHz": 10.5, "highest_NQR_line_MHz": 3.15}, "Zr3": {"Vzz_1e21_V_per_m2": 5.78, "asymmetry": 0.05, "isotope": "91Zr", "quadrupole_coupling_size_MHz": 24.6, "highest_NQR_line_MHz": 7.37}, "Pd1": {"Vzz_1e21_V_per_m2": -6.51, "asymmetry": 0.32, "isotope": "105Pd", "quadrupole_coupling_size_MHz": 104, "highest_NQR_line_MHz": 30.5}, "Pd2": {"Vzz_1e21_V_per_m2": -6.13, "asymmetry": 0.76, "isotope": "105Pd", "quadrupole_coupling_size_MHz": 97.8, "highest_NQR_line_MHz": 26.9}}}, "ground_state": {"method": "r²SCAN", "program": "our DFT code", "energy_above_hull_meV_per_atom": 52, "magnetic_order": "ferrimagnetic", "kind_of_order_is_decided_in_this_method": false}, "notes_on_the_results": {"notes": ["The gradient at Pd1 and Pd2 is what is left of large parts that cancel. In our repeats of gradients over 0.3 × 10²¹ V/m² that passed our other checks, our DFT code's and VASP's sizes differed by over a quarter at 3 of 36 sites of Pd and 12 of 55 of Pt.", "At Zr1, Zr2, Zr3, Pd1 and Pd2, a coarser mesh of k-points may change the gradient by up to a quarter, or by 0.04 × 10²¹ V/m² where it is small.", "The gradients are those of the magnetic state, whose order, uneven filling of the orbitals or slight distortion can give a site a gradient or an asymmetry that the structure's symmetry forbids. Where it makes a site's atoms differ, the largest is given. Vzz runs from −2.47 to −2.18 at Zr2 and from −6.13 to −5.53 at Pd2. An NQR line leaves out the hyperfine field of that order, which would split it.", "Where the asymmetry is near 1, Vzz's sign and axis say little.", "The remaining notes are on the crystal's structure and ground state.", "The magnetic order is undecided, since the lowest states are too close to rank with confidence.", "In its magnetic order, a distortion shifts atoms by up to 0.05 Å, which is averaged out in the structure that is given."]}, "run_times": {"this_property": ["Our DFT code, r²SCAN single point with electric field gradients, 2 runs (12 atoms, spin-polarised): 2.8 min (880 k-points) and 2.9 min (432 k-points) on 16 vCPUs."]}}